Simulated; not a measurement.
{"formula": "Rb2Sc2Sb2O", "space_group": "I4/mmm", "property": "refractive index and optical absorption", "method": {"name": "r²SCAN with spin–orbit coupling, by independent particles, without excitons, local fields or phonons", "program": "dft"}, "notes": ["Optical spectrum by independent particles, in the DFT code with r²SCAN and spin–orbit coupling, on the structure that r²SCAN+rVV10 relaxed, without excitons, local fields or phonons. Each transition is smeared by 0.1 eV, which limits how well an onset is placed."], "caution": "Some of these results are doubtful; see the notes after them.", "structure": {"cell": {"a": 4.508, "c": 18.778}, "sites": [["Rb", "4e", 0, 0, 0.1827], ["Sc", "4c", 0, 0.5, 0], ["Sb", "4e", 0, 0, 0.3949], ["O", "2a", 0, 0, 0]], "relaxed_in": "r²SCAN+rVV10", "starting_structure": "a calculated one from the Alexandria database"}, "values": {"refractive_index_at_589_nm": null, "onset_of_direct_absorption_at_1_per_μm_eV": null}, "ground_state": {"method": "r²SCAN+rVV10", "program": "dft", "energy_above_hull_meV_per_atom": 38, "magnetic_order": "none"}, "notes_on_the_results": {"notes": ["Since the spectrum couldn't be moved to HSE06's gap, none of the figures in these notes is given as a value.", "The coupling has inverted r²SCAN's bands, as their symmetry shows, so the gap has closed and opened again. A shift would move such a gap the wrong way. So the spectrum isn't moved to HSE06's gap. r²SCAN's least direct gap is 0.04 eV with the coupling and 0.08 without, and its band gap 0.04 and 0.08.", "Averaged over polarisations, absorption reaches 1 per μm (10⁴ cm⁻¹) at 0.06 eV, which is 0.03 eV above the band gap of 0.04 eV, and 10 per μm at 1.40 eV. At 589 nm (2.10 eV) it is 19 per μm. The value at 589 nm is rough: near that height above the edge, a sum on this k-mesh without the coupling is up to 20% off the converged absorption. The absorption that is given below without the coupling is the converged one.", "Some polarisation reaches 1 per μm at 0.06 eV, and at 0.89 eV all of them do, a spread of 0.84 eV. By axis, it is first reached at 0.06 eV across c and 0.89 eV along c.", "Up to 7 eV, the mean ε₂, smoothed by 0.1 eV, has peaks of 15 at 0.1 eV, 9.8 at 3.9 eV and 5.0 at 6.1 eV.", "With the ions held, the mean permittivity is 44.95 in the static limit, for a long-wave index of 6.70 and a birefringence of 4.860. At 589 nm the mean refractive index is 3.02 (3.03 across c and 3.01 along c), with a birefringence of 0.020. That photon's energy lies above the direct gap, so the index there is the real part of a complex one, and can change fast with the wavelength. The mean index doesn't rise from 656 nm to 486, where it is 3.07 and 3.04, so it has no Abbe number.", "Sunlight (AM1.5G) offers 69.0 mA/cm² above the band gap of 0.04 eV, of which a film 500 nm thick on a mirror, with no reflection at its front, absorbs 68.6. With only the radiative loss of a perfect absorber with that gap, the film's efficiency would be 0.1%.", "Without the coupling, by the same functional and shift, absorption would reach 1 per μm at 0.08 eV, which is at its band gap of 0.08 eV; the spread between polarisations would be 0.82 eV; at 589 nm the absorption would be 18 per μm and the index 3.13; the film's efficiency would be 0.1%.", "With the coupling the unshifted direct gap is under 0.15 eV. In this sum one k-point at so narrow a gap stands for its whole cell of the mesh, or is missed, so the absorption near the edge and the permittivity can be out several times over.", "The remaining notes are on the crystal's structure and ground state.", "In r²SCAN+rVV10, a gap as narrow as this crystal's is often half the real one, or less."], "on_the_method": {"known_error": "Our tests don't cover a spectrum that fails its checks."}}, "run_times": {"this_property": ["r²SCAN single point, 2 runs (7 atoms): 5 s (75 k-points) and 15 s (512 k-points) on 4 vCPUs (Intel Xeon).", "r²SCAN single point with band energies, 3 runs (7 atoms, 243 k-points): from 9 s (bands at 13 k-points) to 20 s (bands at 127 k-points) on 4 vCPUs (Intel Xeon), summing to 39 s.", "HSE06 single point with band energies, 10 runs (7 atoms, 72 k-points): from 15 s (bands at 6 k-points) to 41 s (bands at 3 k-points) on 16 vCPUs, summing to 3.9 min.", "r²SCAN+SOC single point with band energies (7 atoms, 144 k-points, with a search for the band edges over many further k-points): 11 s on 16 vCPUs (Intel Xeon).", "r²SCAN+SOC ground state and band symmetries (7 atoms, 6×6×6 k-mesh): 53 s on 16 vCPUs (Intel Xeon).", "r²SCAN+SOC single point with independent-particle optics (7 atoms, 144 k-points, 9,216-point k-mesh for the optics, 166 bands): 7.4 min on 16 vCPUs (Intel Xeon).", "r²SCAN single point with independent-particle optics (7 atoms, 144 k-points, 9,216-point k-mesh for the optics, 83 bands): 88 s on 16 vCPUs (Intel Xeon).", "r²SCAN single point with independent-particle optics (7 atoms, 400 k-points, 200-point k-mesh for the optics, 83 bands, k·p interpolation between the k-points): 72 s on 4 vCPUs (Intel Xeon).", "Together these used 3.8 vCPU-hours."]}}